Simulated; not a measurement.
{"step": "CH3N(CH3)CH2C(CH3)O* → CH3CCH2N(CH3)CH3* + O*", "face": "Ni₂Al₃(10-11)", "about": "Part of a network of reactions for the thermal atomic layer deposition of Ni2Al3 on itself. The slab was cut from the crystal at rev-vdW-DF2's lattice (a = 4.023, c = 4.895 Å), and is 8.5 Å thick, with its lowest 56% of atoms held and Al outermost. In rev-vdW-DF2 it had the lowest surface energy of 27 endings of 9 low-index faces that aren't polar, each in its smallest cell, at chemical potentials midway between those of the film's equilibria with its two neighbouring solids. In rev-vdW-DF2's tests of this slab with Cl, CO and an adatom, a finer k-mesh than the energies' moved an energy of adsorption by up to 0.01 eV (0.9%), a wider cell (where the site was the same) by 0.01 eV (0.9%), and more held layers by 0.04 eV (2.9%), where the percentages are of those energies' mean size.", "method": "Plane-wave PAW DFT in our DFT code. rev-vdW-DF2 made the structures and vibrations, from starts that learned potentials proposed, and r²SCAN+rVV10, optB88-vdW and RPBE are single points on those structures. optB88-vdW is close kin to rev-vdW-DF2, so their agreement shows little, and RPBE has no dispersion, so it binds large fragments too weakly. A star marks what is adsorbed. Each fragment is alone in its cell on a clean face, where a film that grows is crowded and rough. Energies are electronic, with no zero-point energy unless they say so. The slab is Al60Ni30, with its lowest 50 atoms held, in a cell of 1.21 nm² by 25 Å, with a dipole correction. Its k-mesh is 2×2 shifted for structures and 3×3 for energies, which are extrapolated from a Gaussian smearing of 0.2 eV. Each energy had a search for lower electronic states. rev-vdW-DF2's also tested for a magnet, and the other methods have spin only where it found one. Wavenumbers are with the slab held still, so by the reduced mass the stretch of a bond to one of its atoms is too low, by up to about half where that atom is much the lighter. Reactants and products are each at their lowest found, and apart, from runs that aren't among those timed here. Free molecules and solids were relaxed in rev-vdW-DF2 too, in cells and meshes of their own, and each method has one cutoff for them and the slab. Atoms count as bonded within 1.22 times the sum of their covalent radii plus 0.1 Å, and hollows of different stacking aren't told apart.", "search": "The learned potential PET-MAD began 18 scans and 40 guesses with the bonds half made, and refined the lowest, which it also tried at 24 other places. Another learned potential climbed from 32 copies of the lowest tops. A second search began from a low pose of CH3N(CH3)CH2C(CH3)O* that DFT had relaxed, and DFT also tried pulling that apart. DFT tried 4 of the lowest paths, and a lower one may exist. Moves between sites and conformers are taken to be faster than the step. One calculator jumped between all these structures, which is the likely cause of any warning on its trajectory's energy.", "known_errors": ["Against 15 barriers of small molecules on Ru, Rh, Ir and NiAl, derived from measurements (three are those of functionals that match molecular beams, one of them RPBE), the mean absolute error was 0.41 eV (46% of the mean size) in rev-vdW-DF2, 0.50 (55%) in r²SCAN+rVV10, 0.35 (39%) in optB88-vdW and 0.16 (18%) in RPBE. On average rev-vdW-DF2 put the 7 from the gas 0.56 eV (77%) too low, the 5 splittings on the surface 0.29 eV (31%) too low and the 3 recombinations 0.28 eV (22%) too high. In rev-vdW-DF2, 29 differences between them of over 0.2 eV (0.87 on average) were 58% off, and 86% had the right sign. So rev-vdW-DF2 missed our pass mark (0.2 eV and 25%, with differences under 50% off and 85% right in sign). RPBE met it. Trends between faces are barely tested. No measured case had a halogen, a precursor or a large ligand, or was on Mo or a silicide.", "A random 162 steps were searched again on PET-MAD alone, about three times as hard and from another seed. In rev-vdW-DF2 its top was over 0.1 eV lower (about 14% of a typical barrier) in 24, and that much higher in 11. Only 10 of the lower ones were converged saddles that lead to the products, and those were at most 0.5 eV lower.", "As a test of the program alone, VASP made r²SCAN+rVV10 single points on the same structures for 1099 steps of smaller fragments without spin. Its barriers differed from our DFT code's by a mean 0.004 eV (0.6% of their mean size), and by at most 0.03."], "outcome": "The top is a saddle that was converged on DFT's forces, with a negative curvature along its mode. DFT relaxations from its two sides gave the structures before and after it. Those could stop at 0.05 eV/Å, so either may be a shelf and no true minimum.", "top_above_the_reactants_eV": {"rev-vdW-DF2": 0.95, "r²SCAN+rVV10": 0.94, "optB88-vdW": 0.91, "RPBE": 1.12, "range": "0.21 eV, 21% of their mean size (0.04 eV without RPBE)"}, "top_above_the_free_molecule_eV": {"rev-vdW-DF2": -2.22, "r²SCAN+rVV10": -2.4, "optB88-vdW": -2.4, "RPBE": -0.62, "range": "1.78 eV, 93% of their mean size (0.18 eV without RPBE)", "signs": "agree"}, "reaction_energy_eV": {"rev-vdW-DF2": -1.4, "r²SCAN+rVV10": -1.47, "optB88-vdW": -1.45, "RPBE": -1.37, "range": "0.10 eV, 7% of their mean size (0.07 eV without RPBE)", "signs": "agree"}, "rates": {"about": "By transition-state theory, at kT/h over the highest in free energy of the top and the two sides, with no tunnelling, diffusion or count of equivalent paths. Where two fragments meet, a constant is per site, and is to be multiplied by both coverages. The adsorbate's atoms vibrate harmonically on a rigid slab, with imaginary modes and those under 50 cm⁻¹ raised to that, which understates the entropy of what is loosely bound.", "°C": [200, 300, 400], "forward": {"rev-vdW-DF2_zero_point_change_to_the_top_eV": -0.07, "rev-vdW-DF2_prefactor_over_the_top_at_300_°C_per_s": "1.3e+13", "log10_rate_constant_per_s": {"rev-vdW-DF2": [3.7, 5.4, 6.6], "r²SCAN+rVV10": [3.8, 5.5, 6.7], "optB88-vdW": [4.1, 5.8, 6.9], "RPBE": [1.9, 3.9, 5.4], "range": [2.2, 1.9, 1.5], "range_without_RPBE": [0.4, 0.4, 0.3]}}, "backward": {"rev-vdW-DF2_zero_point_change_to_the_top_eV": -0.02, "rev-vdW-DF2_prefactor_over_the_top_at_300_°C_per_s": "1.3e+13", "log10_rate_constant_per_s": {"rev-vdW-DF2": [-11.8, -7.4, -4.3], "r²SCAN+rVV10": [-12.4, -7.9, -4.8], "optB88-vdW": [-11.9, -7.5, -4.4], "RPBE": [-13.3, -8.6, -5.4], "range": [1.5, 1.2, 1.1], "range_without_RPBE": [0.6, 0.5, 0.5]}}, "from_the_gas": {"about": "Of an ideal gas that is trapped at every collision, and then either leaves or takes this step, on 15 sites a nm².", "collisions_per_site_and_s_at_10_Pa": [8000.0, 7300.0, 6700.0], "log10_chance_per_collision": {"rev-vdW-DF2": [0.0, 0.0, 0.0], "r²SCAN+rVV10": [0.0, 0.0, 0.0], "optB88-vdW": [0.0, 0.0, 0.0], "RPBE": [-0.9, -1.9, -2.6], "range": [0.9, 1.9, 2.6], "range_without_RPBE": [0.0, 0.0, 0.0]}}}, "in_rev-vdW-DF2": {"apart": {"CH3N(CH3)CH2C(CH3)O*": "C to 1 Al; O to 1 Al; N to 1 Al", "CH3CCH2N(CH3)CH3*": "C to 2 Al; N to 1 Al", "O*": "O to 3 Al"}, "along_the_path": {"before": {"eV_against_the_top_on_the_structures_mesh": -0.49, "parting_C5–O6_Å": 1.51, "bonded": "C to 1 Al; O to 2 Al; N to 1 Al"}, "top": {"eV_against_the_top_on_the_structures_mesh": 0.0, "parting_C5–O6_Å": 2.06, "bonded": "C to 1 Al; O to 2 Al; N to 1 Al"}, "after": {"eV_against_the_top_on_the_structures_mesh": -1.68, "parting_C5–O6_Å": 3.79, "bonded": "C to 2 Al; O to 3 Al; N to 1 Al"}}, "at_the_top": {"bonds_to_the_slab_Å": {"C5–Al(s)": [2.02], "O6–Al(s)": [1.8, 1.87], "N10–Al(s)": [2.13]}, "own_bonds_Å": {"C1–C5": 1.5, "C5–C7": 1.51, "C7–N10": 1.5, "N10–C11": 1.49, "N10–C15": 1.49}, "bader_charge_e": -2.13, "bader_charges_e": {"C1": 0.02, "C5": -0.48, "O6": -1.5, "C7": 0.27, "N10": -1.1, "C11": 0.27, "C15": 0.27}, "work_function_eV": {"clean": 3.87, "with_it": 2.96}, "largest_move_of_a_slab_atom_Å": 0.43, "wavenumbers_cm-1": "347i 87 106 119 147 191 192 226 237 255 283 294 353 377 428 468 475 511 551 809 888 921 933 964 984 1074 1079 1115 1131 1173 1203 1262 1324 1328 1378 1402 1406 1407 1413 1418 1431 1436 1462 2861 2876 2902 2905 2921 2924 2950 2975 3000 3010 3061", "structure_Å": "C1 0.00 0.00 2.80; H2 0.66 -0.54 3.51; H3 -0.59 -0.73 2.23; H4 -0.73 0.57 3.41; C5 0.75 0.96 1.94; O6 2.06 -0.41 1.12; C7 1.55 1.93 2.78; H8 1.00 2.89 2.74; H9 1.61 1.63 3.84; N10 2.95 2.24 2.33; C11 3.88 1.23 2.92; H12 4.89 1.40 2.54; H13 3.55 0.22 2.65; H14 3.87 1.33 4.02; C15 3.34 3.55 2.91; H16 2.70 4.35 2.49; H17 3.23 3.53 4.01; H18 4.39 3.77 2.65; Al(s) 0.11 1.50 0.10; Al(s) 3.54 -0.60 0.01; Al(s) 0.94 -1.24 -0.02; Al(s) 2.98 2.24 0.20"}}, "notes": ["No barrier was sought between the gas and its adsorbed state."], "run_times": ["a search for a fragment's poses with the learned potential PET-MAD (108 atoms): 820 s on 16 vCPUs (AMD EPYC).", "a search for a step's saddles with the learned potential PET-MAD, 2 runs (108 atoms): 1,149 to 2,249 s each on 16 vCPUs (Intel Xeon).", "rev-vdW-DF2 search for a saddle and its ends in our DFT code, with the learned potential PET-MAD choosing the steps, 4 runs (108 atoms): 633 to 1,736 s each on 16 vCPUs (AMD EPYC, Intel Xeon).", "rev-vdW-DF2 relaxation of a slab in our DFT code (90 atoms): 31 s on 16 vCPUs (AMD EPYC).", "rev-vdW-DF2 single point on a slab in our DFT code, with a search for lower electronic states, 3 runs (90 to 108 atoms): 43 to 650 s each on 16 vCPUs (AMD EPYC, Intel Xeon).", "r²SCAN+rVV10 single point on a slab in our DFT code, with a search for lower electronic states, 2 runs (90 to 108 atoms): 135 to 296 s each on 16 vCPUs (AMD EPYC, Intel Xeon).", "optB88-vdW single point on a slab in our DFT code, with a search for lower electronic states, 2 runs (90 to 108 atoms): 32 to 61 s each on 16 vCPUs (AMD EPYC).", "RPBE single point on a slab in our DFT code, with a search for lower electronic states, 2 runs (90 to 108 atoms): 39 to 42 s each on 16 vCPUs (AMD EPYC).", "searches for saddles and their ends with a learned potential, and not DFT (108 atoms): 20 s on one shared H100.", "rev-vdW-DF2 force constants of an adsorbate by finite differences in our DFT code, 3 runs (108 atoms): 539 to 836 s each on 16 vCPUs (AMD EPYC, Intel Xeon)."]}